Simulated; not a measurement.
{"material": "amorphous Ga₃₇Mg₂₉In₂₈Sn₆ oxide", "family": "amorphous oxide semiconductors", "design": {"base": "Ga", "second": "Sn", "second_percent": 6, "third": "In", "third_percent": 28, "fourth": "Mg", "fourth_percent": 29}, "nominal_atomic_percent": {"Ga": 15.51, "In": 11.74, "Mg": 12.16, "O": 58.07, "Sn": 2.52}, "method": "The learned potential PET-MAD-S 1.6 cooled 6 melts of about 99 atoms (starting temperature 3100 to 3800 K) at 67 to 83 K/ps, with its pressure corrected to DFT's, to 45% of their starting temperature, and then to 300 K in a few ps. r²SCAN+rVV10 then relaxed each glass's atoms and volume at 0 K. Springs kept the hot anions from pairing. So fast a quench leaves more disorder than a real glass has, and the composition may really crystallise or unmix. VASP then calculated the cells in r²SCAN+rVV10 at one k-point, without spin. A learned potential proposes how the ions follow a strain or a field, and directions in which it slides are pinned. That can leave one cell's modulus a fifth too high. The moduli are Voigt's averages, an upper bound. Neighbours are counted within 1.32 times the cation's usual distance to its three nearest anions, and their means are over the cations. The mean bond length averages each kind of bond's median. The formation energy is from the elements' crystals and molecules, with no correction. The electrons' responses are plain r²SCAN's. The spectrum is of independent electrons on a finer mesh, with the empty bands raised by HSE06's shift. Tauc's line is fitted where α is 30,000 to 200,000 per cm, and no gap is given where it ends well below the cells' lowest transitions. The index is at 633 nm, from ε∞ in a finite field, with that spectrum's dispersion.", "check_against_measurements": {"summary": "Against measurements on dense films and bulk glasses of oxides and oxynitrides, this method's mean error, and its root-mean-square error in a change, were: density 1% low and 5% (45 cases); Young's modulus 18% low and 21% (29 cases); index 1% high and 3% (34 cases); dielectric constant κ 3% low and 37% (76 cases); Tauc gap 13% low and 23% (31 cases, and 1 with no value). Over amorphous materials of all sorts, they were 1% high and 2% for 50 bond lengths, and 1% high and 13% for 53 coordination numbers. No formation energy or thermal conductivity was compared.", "properties": {"density": {"bar": "met", "least_change_taken_as_resolved": "12%"}, "Young's modulus": {"bar": "missed, with an error in a change of 21% (23% among films), against a bar of 11% and 64% for predicting no change", "least_change_taken_as_resolved": "26%"}, "refractive index": {"bar": "missed, with an error in a change of 4.1% among films, against a bar of 3.5% and 19% for predicting no change", "least_change_taken_as_resolved": "7%"}, "dielectric constant κ": {"bar": "missed, with an error in a change of 37% (45% among films), against a bar of 15% and 90% for predicting no change", "least_change_taken_as_resolved": "57%"}, "mean bond length": {"bar": "missed, with an error in a change of 2.7% among films, against a bar of 2% and 22% for predicting no change", "least_change_taken_as_resolved": "4%"}, "mean coordination number": {"bar": "missed, with an error in a change of 13% (15% among films), against a bar of 10% and 69% for predicting no change", "least_change_taken_as_resolved": "17%"}}}, "density_g_per_cm3": {"mean": 5.382, "standard_error": 0.042, "cells": 6}, "youngs_modulus_gpa": {"mean": 116.734, "standard_error": 4.043, "cells": 6}, "refractive_index": {"mean": 1.925, "standard_error": 0.006, "cells": 4}, "static_dielectric_constant": {"mean": 12.884, "standard_error": 0.563, "cells": 4}, "mean_coordination": {"mean": 5.048, "standard_error": 0.046, "cells": 6}, "mean_bond_length_angstrom": {"mean": 2.027, "standard_error": 0.003, "cells": 6}, "formation_energy_ev_per_atom": {"mean": -2.14, "standard_error": 0.006, "cells": 6}, "neighbours": {"Ga": {"O": {"number": 4.587, "median_distance_angstrom": 1.892}}, "In": {"O": {"number": 5.429, "median_distance_angstrom": 2.146}}, "Mg": {"O": {"number": 5.111, "median_distance_angstrom": 2.052}}, "O": {"Ga": {"number": 1.223, "median_distance_angstrom": 1.892}, "In": {"number": 1.101, "median_distance_angstrom": 2.146}, "Mg": {"number": 1.067, "median_distance_angstrom": 2.052}, "Sn": {"number": 0.252, "median_distance_angstrom": 2.062}}, "Sn": {"O": {"number": 5.8, "median_distance_angstrom": 2.062}}}, "notes_on_the_results": {"remarks": ["HSE06's highest filled and lowest empty levels at Γ, which may be a defect's, lie 3.02, 2.69, 3.04, 3.14 eV apart in the cells. It puts the six levels on each side of the gap 1.13 eV further apart, on average, than r²SCAN does.", "No Tauc gap is given, since the fitted line ends below the cells' lowest transitions.", "The cells' own indices are 1.933, 1.918, 1.938, 1.912, and those cells' mean density is 5.332 g/cm³."]}, "run_times": ["melt and quench on the learned potential PET-MAD-S 1.6, 6 runs (98 to 100 atoms): 1,913 to 3,875 s each on 16 vCPUs (AMD EPYC, Intel Xeon).", "r²SCAN+rVV10 relaxation in VASP, 6 runs (98 to 100 atoms): 2,671 to 5,003 s each on 16 vCPUs (AMD EPYC, Intel Xeon).", "r²SCAN response to a field in VASP, 4 runs (98 to 100 atoms): 1,579 to 2,503 s each on 16 vCPUs (AMD EPYC, Intel Xeon).", "r²SCAN+rVV10 force constants in VASP, 4 runs (98 to 100 atoms): 1,246 to 1,952 s each on 16 vCPUs (AMD EPYC, Intel Xeon).", "r²SCAN+rVV10 elastic constants in VASP, 6 runs (98 to 100 atoms): 1,739 to 2,722 s each on 16 vCPUs (AMD EPYC, Intel Xeon).", "HSE06 levels in VASP, 4 runs (98 to 100 atoms): 179 to 387 s each on 16 vCPUs (AMD EPYC, Intel Xeon).", "r²SCAN optical spectrum in VASP, 4 runs (98 to 100 atoms): 1,092 to 1,839 s each on 16 vCPUs (AMD EPYC, Intel Xeon)."]}